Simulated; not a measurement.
{"formula": "Zn3Se2S", "space_group": "Cc", "property": "point defect", "of": {"defect": "F on Se's site", "site": ["Se", "4a", 0.3826, 0.2521, 0.6334]}, "method": {"name": "HSE06 supercell at one k-point, with the atoms held where r²SCAN left them after a search in PBEsol, and corrected for its size", "program": "VASP 6.6.1, with our DFT code for the band gap and the permittivities, and pydefect 0.10.1 for the correction"}, "notes": ["Only the nearest neighbours are listed, so longer bonds may be left out.", "The remaining notes are on the crystal's structure and ground state.", "The gap in r²SCAN is typically 20 to 30% too narrow, by our tests."], "caution": "Some of these results are doubtful; see the notes after them.", "values": {"host_band_gap_eV": 2.67, "stable_charges": [1, -1], "transition_levels": [{"charges": "+1/-1", "above_valence_band_eV": 2.22, "below_conduction_band_eV": 0.46}]}, "structure": {"cell": {"a": 6.825, "b": 11.823, "c": 6.822, "beta": 109.44}, "sites": [["Zn", "4a", 0, 0.0775, 0], ["Zn", "4a", 0.0034, 0.2432, 0.513], ["Zn", "4a", 0.0186, 0.4165, 0.0135], ["Se", "4a", 0.3817, 0.084, 0.1335], ["Se", "4a", 0.3826, 0.2521, 0.6334], ["S", "4a", 0.3823, 0.4187, 0.1342]], "relaxed_in": "r²SCAN", "starting_structure": "a calculated one from the Alexandria database"}, "ground_state": {"method": "r²SCAN", "program": "our DFT code", "energy_above_hull_meV_per_atom": 5, "magnetic_order": "none"}, "notes_on_the_results": {"notes": ["Charges from +1 to −1 were calculated, in a supercell of 48 atoms whose images lie 10.4 Å apart. There, at one mean-value k-point, away from Γ, VASP relaxed 13 defect structures with PBEsol, and then, with r²SCAN, the best at each charge that the defect held. A relaxation stops, often at its first step in the second functional, once it is predicted to gain under 4 meV more in the first or 8 meV in the second, and that gain is counted. One that runs out of steps may have up to 50 meV left. The size correction (after Kumagai and Oba) uses a static permittivity of 9.2. Of two sites it is on the one that is lowest at a charge of +1, by 0.02 eV in PBEsol. Its other charges were started only there, and on another site its levels may differ.", "VASP then ran HSE06 on three of the defect's structures and on the perfect cell, with the atoms held. Those are the states that were stable in r²SCAN or might become so, and the hybrid hasn't tested any other charge. The valence-band top is the perfect cell's highest level, moved by r²SCAN's step from its k-point to the true top, and the gap of 2.7 eV is HSE06's by our DFT code.", "As the Fermi level rises through the gap, the defect's charge goes from +1 to −1. (+1/−1) lies 2.22 eV above the valence-band top and 0.46 eV below the conduction-band bottom. It takes more than one electron at once (negative U), and there the charge 0 lies 0.37 eV higher.", "Counting from the valence-band top, the study from r²SCAN's energies, in the same gap, has (+1/−1) at 2.09 eV.", "At a charge of +1, it has 2 Zn at 2.03 Å, where Se had 4 Zn at 2.45 Å (of which 2 Zn are now 3.32 Å away), and lies 0.6 Å off the site. At a charge of −1, it has 2 Zn at 2.01 Å, where Se had 4 Zn at 2.45 Å (of which 2 Zn are now 2.68 to 2.97 Å away), and lies 1.1 Å off the site, and one Zn atom has moved 0.9 Å towards the defect's site.", "HSE06 often makes so wide a gap too narrow, by a few tenths of an eV or, in the widest, by over 2 eV, so levels may lie further from one edge or both than is given, and one just inside the true gap may be missed."], "on_the_method": {"known_error": "Twenty donors' levels were 0.13 eV from measured ones on average, but the eight deeper than 0.1 eV were 0.3 off and the worst 1.2."}}, "run_times": {"this_property": ["Our DFT code, r²SCAN single point (12 atoms, 36 k-points): 8 s on 4 vCPUs (AMD EPYC 9R45).", "Our DFT code, HSE06 single point with band energies (12 atoms, 36 k-points, bands at 1 k-point): 87 s on 16 vCPUs (AMD EPYC).", "Our DFT code, r²SCAN single point with band energies (12 atoms, 80 k-points, bands at 4 k-points): 19 s on 4 vCPUs (Intel Xeon).", "Our DFT code, r²SCAN DFPT Γ-point phonons, permittivity and Born charges with their ground state (12 atoms, 4×4×4 k-mesh, 6×6×6 k-mesh for the density and further k-points of its own for the field's response): 2.6 min on 16 vCPUs (AMD EPYC).", "pydefect, finite-size charge corrections, 13 runs: 2 to 3 s each on 4 vCPUs, summing to 30 s.", "Its runs, timed or not, include those on the perfect crystal, and the semilocal search for the defect's structures."]}}